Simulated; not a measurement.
{"formula": "Li2AgVS4", "space_group": "P-42m", "property": "spin–orbit splittings at the band edges", "method": {"name": "r²SCAN with spin–orbit coupling", "program": "dft", "known_error": "In our tests on 11 semiconductors with no atom heavier than tellurium, r²SCAN's split-off energies were typically 5% under the measured ones (in Carrier and Wei, arXiv:cond-mat/0403409), while its gaps are usually too narrow, and its spin splittings have had only one test against measurement (Sakano et al., arXiv:1205.3005)."}, "notes": ["The bands, and so the gap, were made self-consistent with spin–orbit coupling, with no atom moved.", "The remaining notes are on the crystal's structure and ground state.", "r²SCAN+rVV10 puts Cu's and Ag's filled d levels too high, so such a compound's gap is typically 0.6 to 1.1 eV too narrow, and can close."], "values": {"r²SCAN_gap_without_the_coupling_eV": 1.53, "r²SCAN_gap_with_the_coupling_eV": 1.53, "valence_top_at": "R", "conduction_bottom_at": "Γ", "valence_spin_splitting_meV": 0, "valence_spin_splitting_coefficient_α_eV_Å": "under 0.05", "conduction_spin_splitting_meV": 0, "conduction_spin_splitting_coefficient_α_eV_Å": "under 0.05"}, "structure": {"cell": {"a": 5.926, "c": 5.744}, "sites": [["Li", "2e", 0.5, 0, 0], ["Ag", "1b", 0.5, 0.5, 0.5], ["V", "1d", 0.5, 0.5, 0], ["S", "4n", 0.2813, 0.2813, 0.2035]], "relaxed_in": "r²SCAN+rVV10", "starting_structure": "a calculated one, made by putting other elements into a structure from the Materials Project or the Crystallography Open Database and relaxing it with the learned potential PET-OMat"}, "ground_state": {"method": "r²SCAN+rVV10", "program": "dft", "energy_above_hull_meV_per_atom": 37, "magnetic_order": "none"}, "notes_on_the_results": {"notes": ["Without the coupling, neither edge is a threefold level that lies clear of the other bands, so no split-off energy is given.", "Spins at the valence edge: the band's two branches lie within 1 meV of each other. Near R they have no splitting that is linear in k, or one with a coefficient under 0.05 eV Å. The fit gives about 0.019, which is too small to be resolved here.", "Spins at the conduction edge: the band's two branches lie within 1 meV of each other. Near Γ they have no splitting that is linear in k, or one with a coefficient under 0.05 eV Å. The fit gives about 0.011, which is too small to be resolved here.", "The remaining notes are on the crystal's structure and ground state.", "The crystal's relaxation began in space group Cmm2 with 8 atoms in the primitive cell, and ended within 0.03 Å of the higher symmetry of space group P-42m."]}, "run_times": {"this_property": ["r²SCAN single point, 2 runs (8 atoms): 7 s (48 k-points) and 7 s (200 k-points) on 4 vCPUs (AMD EPYC).", "r²SCAN single point with band energies, 3 runs (8 atoms, 48 k-points): from 8 s (bands at 10 k-points) to 12 s (bands at 77 k-points) on 4 vCPUs (AMD EPYC), summing to 29 s.", "r²SCAN+SOC single point with band energies (8 atoms, 48 k-points, with a search for the band edges over many further k-points): 13 s on 16 vCPUs (AMD EPYC).", "Together these used 6.3 vCPU-minutes."]}}